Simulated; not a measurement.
{"formula": "K3CdB5O10", "space_group": "P2_1/c", "property": "relaxed structure and ground state", "method": {"name": "LAK", "program": "VASP 6.6.1", "in_general": "The crystal is relaxed with density functional theory in VASP, a plane-wave PAW code, using LAK, a meta-GGA functional, with spin. DFT starts from a learned potential's guess (PET-MAD or PET-OMat) where that lies near the starting structure, and from the starting structure too where the guess goes far. A few collinear magnetic orders are tried wherever a moment survives, and the relaxation keeps the starting symmetry unless such an order lowers it. All this is at 0 K, for perfectly ordered crystals, without zero-point energy, spin–orbit coupling, a Hubbard U or long-range dispersion forces. VASP gives the energies, forces and stresses, and our own optimiser moves the atoms and the cell, with the stress corrected for the finite cutoff."}, "structure": {"cell": {"a": 7.527, "b": 18.764, "c": 8.402, "beta": 120.58}, "sites": [["K", "4e", 0.0998, 0.0768, 0.1308], ["K", "4e", 0.1297, 0.0637, 0.6949], ["K", "4e", 0.3112, 0.7483, 0.0759], ["Cd", "4e", 0.4177, 0.5873, 0.3639], ["B", "4e", 0.0203, 0.1847, 0.3447], ["B", "4e", 0.268, 0.2177, -0.0128], ["B", "4e", 0.3536, 0.5718, 0.982], ["B", "4e", 0.3776, 0.5648, 0.7014], ["B", "4e", 0.3976, 0.1542, 0.5503], ["O", "4e", 0.0626, 0.2423, 0.8858], ["O", "4e", 0.165, 0.6655, 0.2907], ["O", "4e", 0.1769, 0.1361, 0.445], ["O", "4e", 0.272, 0.5455, 0.0783], ["O", "4e", 0.2779, 0.5464, 0.7996], ["O", "4e", 0.3315, 0.5266, 0.5488], ["O", "4e", 0.2967, 0.1473, 0.0009], ["O", "4e", 0.4255, 0.2323, 0.564], ["O", "4e", 0.5021, 0.6245, 0.0482], ["O", "4e", 0.5097, 0.6224, 0.7619]], "relaxed_in": "LAK", "starting_structure": "a measured one from the Crystallography Open Database", "before_relaxation": {"space_group": "P2_1/c", "cell": {"a": 7.671, "b": 19.177, "c": 8.287, "beta": 120.98}, "sites": [["K", "4e", 0.1346, 0.0781, 0.1411], ["K", "4e", 0.1557, 0.0655, 0.7015], ["K", "4e", 0.2741, 0.7474, 0.0544], ["Cd", "4e", 0.3726, 0.5973, 0.3479], ["B", "4e", 0.0626, 0.1896, 0.3656], ["B", "4e", 0.309, 0.2165, 0.0004], ["B", "4e", 0.3367, 0.5742, 0.9767], ["B", "4e", 0.3502, 0.5694, 0.6865], ["B", "4e", 0.4313, 0.1584, 0.5632], ["O", "4e", 0.108, 0.2398, 0.8995], ["O", "4e", 0.1278, 0.6717, 0.2573], ["O", "4e", 0.213, 0.1415, 0.4584], ["O", "4e", 0.2631, 0.5475, 0.0768], ["O", "4e", 0.2666, 0.5473, 0.794], ["O", "4e", 0.2968, 0.5353, 0.5273], ["O", "4e", 0.3392, 0.1478, 0.0156], ["O", "4e", 0.4624, 0.2343, 0.5782], ["O", "4e", 0.4744, 0.6282, 0.0375], ["O", "4e", 0.4754, 0.6268, 0.7457]]}}, "values": {"volume_Å3_per_atom": 13.44, "density_g_per_cm3": 2.89, "formation_energy_eV_per_atom": -2.416, "band_gap_eV": 4.29, "least_direct_gap_eV": 4.35, "magnetic_order": "none"}, "measured": ["Measured at an unlisted temperature: a = 7.671 Å, b = 19.177 Å, c = 8.287 Å and β = 120.98° (Yu et al., Journal of Solid State Chemistry, 2011; COD 1563216). The relaxed volume is 2.2% smaller. In the measured cell, the relaxed fractional coordinates put the farthest atom 0.36 Å from its measured place. One Cd atom's 4 nearest O in the measured crystal lie at a mean of 2.17 Å, and in the relaxed one the same atoms lie at a mean of 2.22 Å. Either the calculation or the measurement may be at fault, since published coordinates are often much less sure than the cell."], "notes_on_the_results": {"notes": ["Relaxed K₃CdB₅O₁₀: space group P2_1/c, 76 atoms in the primitive cell, 13.44 Å³ per atom, 2.89 g/cm³", "Neighbours: K1 has 8 O at 2.60 to 3.32 Å [1 more O at 3.66 Å]. K2 has 7 O at 2.67 to 3.11 Å [1 more O at 3.56 Å]. K3 has 8 O (7 at 2.62 to 2.99 and 1 at 3.45 Å) [3 more O at 3.78 to 3.86 Å]. Cd has 5 O (4 at 2.17 to 2.27 and 1 at 2.69 Å) [CdO₅ trigonal bipyramid; 2 more O at 3.11 to 3.12 Å]. B1, B2, B3 and B4 have 3 O at 1.32 to 1.42 Å. B5 has 4 O (1 at 1.47, 2 at 1.48 and 1 at 1.49 Å). O1 has 2 B at 1.41 Å (121° apart) and 2 K at 2.99 and 3.45 Å. O2 has 1 B at 1.32 Å, 1 Cd at 2.23 Å (B–O–Cd 143°) and 3 K (1 at 2.62, 1 at 2.92 and 1 at 2.98 Å). O3, O8, O9 and O10 have 2 B at 1.38 to 1.49 Å (124 to 126° apart) and 2 K at 2.64 to 2.97 Å. O4 and O7 have 1 B at 1.33 Å, 1 Cd at 2.17 to 2.21 Å (B–O–Cd 114 to 129°) and 2 K at 2.60 to 2.73 Å. O5 has 2 B at 1.41 and 1.42 Å (121° apart) and 3 K (1 at 2.69, 1 at 3.11 and 1 at 3.32 Å). O6 has 1 B at 1.35 Å, 2 Cd at 2.27 and 2.69 Å and 3 K (1 at 2.92, 1 at 2.95 and 1 at 3.07 Å). The shortest K–B distance is 2.96 Å, Cd–B 3.01 Å, K–Cd 3.41 Å, K–K 3.47 Å and Cd–Cd 3.82 Å.", "Formation energy: −2.416 eV per atom, from bcc K (space group Im-3m), hcp Cd (space group P6_3/mmc), α-rhombohedral B (space group R-3m) and O₂ molecules.", "Magnetism: no moments survive from a start with parallel spins.", "Band gap (LAK): 4.29 eV, indirect, from a point near k = (0.33, 0, −0.33) to Γ. The least direct gap is 4.35 eV, at Γ. Here k is in the reciprocal axes of the conventional cell."]}, "run_times": {"this_calculation": ["The learned potential PET-MAD, first guess at the structure, which DFT may not use (76 atoms): 24 s on 4 vCPUs (Intel Xeon).", "VASP, LAK single point, 2 runs (76 atoms): 23 min (9 k-points, spin-polarised, light settings) and 70 min (24 k-points) on 16 vCPUs.", "The learned potential PET-OMat, finite-difference Hessian to precondition DFT's relaxation (76 atoms): 25 s on 4 vCPUs (Intel Xeon).", "VASP, LAK relaxation (76 atoms, 9 k-points, 11 steps): 2.4 h on 16 vCPUs (AMD EPYC).", "VASP, LAK single point with band energies (76 atoms, 10 k-points, bands at 58 k-points): 90 min on 16 vCPUs (Intel Xeon).", "Together these used 88 vCPU-hours."]}}